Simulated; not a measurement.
{"formula": "TiIr3Ga2", "space_group": "Cmmm", "property": "orbital make-up of the electronic states", "method": {"name": "r²SCAN, with Löwdin's projections of the states", "program": "our DFT code", "known_error": "In our tests on 61 crystals, our DFT code and VASP agreed within 0.05 eV on a centre and 1 point on a share nine times in ten, but another choice of orbitals often changes a share by 10 to 60% of itself, and typically moves a centre by 0.1 eV, or by 0.3 for an early metal's d and 0.7 for a metal's p."}, "notes": ["Our DFT code projects the states on free atoms' orbitals, made orthogonal by Löwdin's method, and our own script averages over energy, so counts and shares are approximate.", "A shell's centre is the mean energy of the middle 80% of its filled states, over all its element's atoms, and its marks are the means around their 10% and 90% points. Its count includes its share of the bonds, so a formally empty shell has one too.", "Energies are from the Fermi level, and states are counted down to −12 eV, or −17 for Ti 3d, Ga 4s and Ga 4p. A shell may have gaps between its marks, so its centre is a mean and needn't be a level. Weight in a distant band can pull a mark far out, and the centre too.", "Densities of states are of both spins, and are converged to about 5%, except beside narrow peaks and in dips. Those at the Fermi level are averaged over about 0.1 eV, so beside a steep edge they take in its tail.", "The rest of the states lies in shells that aren't named, such as most elements' outer s, or in no orbital, as between the atoms. Most metals' empty p shells aren't projected on, so their neighbours' counts and shares take in part of that weight.", "These states are calculated without spin–orbit coupling, which would split Ir 5d."], "caution": "The crystal's structure or ground state is in some doubt; see the notes after the results.", "structure": {"cell": {"a": 4.415, "b": 13.248, "c": 5.85}, "sites": [["Ti", "4i", 0, 0.1633, 0], ["Ir", "4k", 0, 0, 0.2546], ["Ir", "8n", 0, 0.3323, 0.2503], ["Ga", "2b", 0.5, 0, 0], ["Ga", "2c", 0.5, 0, 0.5], ["Ga", "4j", 0, 0.168, 0.5]], "relaxed_in": "r²SCAN", "starting_structure": "a calculated one from the Alexandria database"}, "values": {"filled_shells": {"Ti 3d": {"electrons_per_atom": 2.8, "centre_eV": -3.68, "lower_mark_eV": -6.1, "upper_mark_eV": -1.1}, "Ir 5d": {"electrons_per_atom": 8.0, "centre_eV": -3.82, "lower_mark_eV": -6.2, "upper_mark_eV": -1.8}, "Ga 4s": {"electrons_per_atom": 1.1, "centre_eV": -8.71, "lower_mark_eV": -11.1, "upper_mark_eV": -4.4}, "Ga 4p": {"electrons_per_atom": 2.3, "centre_eV": -5.35, "lower_mark_eV": -9.2, "upper_mark_eV": -2.1}}, "states_at_the_fermi_level_per_eV_per_atom": 0.35, "mean_states_per_eV_per_atom_in_ranges_from_the_fermi_level": {"−1.5 to 0 eV": 0.24, "−0.3 to 0 eV": 0.29, "0 to 0.3 eV": 0.62, "0 to 1.5 eV": 0.89}, "shares_at_the_fermi_level_percent": {"Ir 5d": 61, "Ti 3d": 19, "Ga 4p": 10, "Ga 4s": 3, "the rest": 7}, "states_at_the_fermi_level_per_eV_per_atom_of_its_element": {"Ti 3d": 0.4, "Ir 5d": 0.43, "Ga 4s": 0.033, "Ga 4p": 0.1}}, "ground_state": {"method": "r²SCAN", "program": "our DFT code", "energy_above_hull_meV_per_atom": 89, "magnetic_order": "ferromagnetic", "kind_of_order_is_decided_in_this_method": false}, "notes_on_the_results": {"notes": ["Within 1.5 eV of the Fermi level the density of states, per eV and atom and averaged over about 0.1 eV, is highest (1.22) at +0.95 eV. Within 1.5 eV of the Fermi level it is lowest (0.16) at −0.85 eV.", "The remaining notes are on the crystal's structure and ground state.", "The magnetic order is undecided, since the lowest states are too close to rank with confidence. DFT often gives a metal weak moments that the real one lacks, so this one's may not be real.", "Spin–orbit coupling takes the ground state's density of states at the Fermi level from 0.35 to 0.55 per eV per atom. So large a change may come from a sharp peak, and is then unreliable.", "Spin–orbit coupling takes the ground state's largest spin moment from 0.28 to 0.17 μB."]}, "run_times": {"this_property": ["Our DFT code, r²SCAN single point with density of states (12 atoms, 486 k-points, 2,816-point k-mesh for the density of states, spin-polarised): 2.2 min on 16 vCPUs (Intel Xeon)."]}}